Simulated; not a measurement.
{"property": "core-level binding energies and their shifts (XPS)", "surface": "α-cristobalite SiO₂(101) with 4.9 single silanols per nm²", "species": "What this step leaves on the surface.", "step": "First ligand exchange, on α-cristobalite SiO₂(101) with 4.9 single silanols per nm²: Sb(NMe₂)₃ binds at O–H and loses NMe₂ as HNMe₂", "equation": "O–H* + Sb(NMe₂)₃ → O–Sb(NMe₂)₂* + HNMe₂", "notation": "A star marks what is bound to the surface. NMe₂ is dimethylamido.", "molecules": ["Sb(NMe₂)₃, tris(dimethylamido)antimony", "HNMe₂, dimethylamine"], "structure_from": "r²SCAN+rVV10 in our DFT code relaxed it, after a search with a learned potential. In that functional the step's energy is -1.17 eV, where a negative one is downhill. That doesn't show that the step occurs, and the product may have lower forms.", "series": ["Core levels after a step on several surfaces: Sb(NMe₂)₃ binds at X–H and loses NMe₂ as HNMe₂, changing the surface", "Core levels after a step on α-cristobalite SiO₂(101) with 4.9 single silanols per nm²: M(NMe₂)₃ binds at O–H and loses NMe₂ as HNMe₂, changing the central atom M", "Core levels after a step on α-cristobalite SiO₂(101) with 4.9 single silanols per nm²: SbL₃ binds at O–H and loses L as HL, changing the ligand L"], "slab": "The slab was cut from the bulk crystal, with two sheets of tetrahedra. Its lowest layers are held at the bulk's places, and their cut bonds are capped with H. Its top was annealed with the learned potential PET-MAD-S 1.6, and r²SCAN+rVV10 then chose among several forms. Here its cell has 64 O, 32 Si, 27 H, Sb, 4 C and 2 N in all, on 1.63 nm², which makes 0.61 of the added species per nm².", "definition": "A binding energy is the energy that takes one electron out of that atom's core shell, with the other electrons relaxed and the nuclei held, as in the main line of an X-ray photoelectron spectrum (XPS). It counts from the clean face's vacuum level, with the substrate's own lines held where they are on the clean face, as spectra are aligned in practice. A measured spectrum counts from the sample's Fermi level, and so lies several eV lower, so it's the distances between the lines here, the substrate's included, that compare with one. A shift is this line less the other, so that a positive one is a higher binding energy. Its initial-state part is the change in the depth of the shell's Kohn–Sham level without a hole, and its final-state part is the rest, which is negative where the hole is better screened. Satellites, multiplets and vibrations are left out.", "method": "Plane-wave PAW DFT in VASP 6.6.1, in r²SCAN, HSE06 and PBEsol, all on that one structure, with a cutoff of 450 eV, real-space projectors, Gaussian smearing of 0.05 eV, the Γ point, and the Coulomb kernel cut off across the vacuum. The PAW files are O, Si_GW, H, Sb_d_GW, C and N_GW. Each energy is the difference of two self-consistent total energies, with and without the hole (ΔSCF). The hole is spherical and has no spin, and the rest of the core is frozen. The runs have no spin. The electron leaves the slab. Our own classical correction turns the thin slab, with a hole in every cell, into a thick solid with one hole. It treats the hole as a charge in a layered dielectric (after Komsa and Pasquarello, Phys. Rev. Lett. 110, 095505, 2013), whose permittivity is the slab's own answer to a field in r²SCAN. With a hole the bands' fillings are held, with few or no empty bands, so VASP's warnings of too few bands and of their order are expected. The energy is minimised until a step gains under 3 meV, or for at most 16 steps (twice, if those still gain over 30), in PBEsol from the ground state's orbitals, and then in each other functional from the last one's. That aims at the state which grows out of the ground state, though where the hole pulls an empty level down, electrons can drift into it. Charges are Bader's, from critic2, and count the hole's own. They're only a rough guide to a shift, since a hole makes its atom's basin swell, and the border between two atoms of one element moves easily. So a species' gain of Bader electrons overstates what the hole draws from the slab, most of all where its atom is bonded to the surface. A bond here is a distance within about 0.4 Å of the sum of two covalent radii.", "scale": "The calculation gives only differences, so each functional is made to match one measured line of each element, which no shift depends on: Sb 3d5/2 at 528.2 eV from the Fermi level in antimony (as given by the X-Ray Data Booklet), with HSE06 made to match r²SCAN on SbH3 gas instead; N 1s at 405.52 eV in NH3 gas (as given by Jana and Herbert, 2023); C 1s at 290.84 eV in CH4 gas (as given by Wang and Chong, 2025); O 1s at 539.9 eV in H2O gas (as given by Ozaki et al., 2016); Si 2p3/2 at 107.1 eV in SiH4 gas (our estimate from the 107.3 eV that Ozaki et al., 2016 give for Si 2p, which we take for the doublet's centre). ", "known_errors": "Our lab check was on OH, water and small molecules on oxides, half of them on TiO₂. r²SCAN missed 14 measured shifts between two lines of one element in one sample by 0.30 eV on average, or 11% of their mean size (HSE06 by 0.31 eV and PBEsol by 0.29 eV), and by 1.1 at most, and had the right sign in 14 of the 14 of 0.2 eV or more. It missed 4 distances between lines of unlike elements by 0.34 eV on average, or 0.16% (HSE06 by 0.26 eV and PBEsol by 0.53 eV), and by 0.5 at most. That met our own marks. It had no case like this one, with such a species on this sort of substrate, so these values' errors may be larger. The scale of Sb is set in a metallic crystal, and carries over to other materials less well. On such scales r²SCAN's binding energies of gases were off from measurements by -0.1 to +0.1 eV for Sn, -1.2 to -0.3 eV for Ti, -1.1 to -0.3 eV for Cr, +0.3 to +0.4 eV for Fe and +0.2 to +0.9 eV for Co (at most 0.3%), and no other element was tested. A distance between such a line and another element's has that error too, and shifts between like compounds should be surer. On the molecules by which we chose the PAW files, r²SCAN's shifts differed on average from those of all-electron PySCF, whose whole core relaxes, by 0.01 eV for Sb (0%; 3 molecules; 0.03 eV in the final-state part alone), 0.04 eV for N (1%; 8 molecules; 0.02 eV in the final-state part alone), 0.05 eV for C (1%; 10 molecules; 0.03 eV in the final-state part alone), 0.03 eV for O (2%; 8 molecules; 0.05 eV in the final-state part alone) and 0.18 eV for Si (7%; 6 molecules; 0.11 eV in the final-state part alone). In tests on a few insulators and semiconductors, a line moved by 0.03 eV on average and 0.16 at most with the holes twice as far apart, at the same coverage (21 holes, in PBEsol); by 0.03 eV on average and 0.10 at most with a thicker slab (9 holes, in PBEsol); by 0.01 eV on average and 0.08 at most with a finer k-mesh (15 holes, in PBEsol); by 0.03 eV on average and 0.13 at most with a cutoff of 600 eV and exact projectors (9 holes, in r²SCAN). Between our thin slabs of one compound, the distance of the substrate's own lines from each other varies by up to about 0.4 eV (0.7 in SrTiO₃). No shift of a surface species from a free molecule was checked against measurements, and such a one also has the error of the face's vacuum level. The lines are for this coverage, and include the field of the species in the other cells. In three PBEsol tests outside metals, a quarter of the coverage moved a line by 0.14 to 0.37 eV, or 14 to 27% of the species' change to the vacuum level. A line also depends on its structure: bonds 0.02 Å shorter moved one molecule's Hf 4f by 0.22 eV.", "substrate": {"about": "Its own lines are of a hole on one atom near the clean slab's middle, which is only 4 Å under its outermost atoms, moved by their initial-state shifts to the mean of that element's atoms there.", "binding_energy_eV": {"Si 2p3/2": {"r²SCAN": 108.64, "HSE06": 108.69, "PBEsol": 108.4}, "O 1s": {"r²SCAN": 537.97, "HSE06": 537.95, "PBEsol": 537.94}}, "electronic_permittivity_in_the_slab's_middle_in_r²SCAN": 2.2, "change_of_the_vacuum_level_from_the_clean_face's_in_r²SCAN_eV": -0.64}, "lines": [{"line": "Sb 3d5/2", "atom": "Sb1", "which_is": "Sb in C4H12N2Sb, bonded to 2 N, and to O of the surface", "atoms_like_it_with_itself": 1, "bond_lengths_ang": {"N": [2.0, 2.08], "surface O": [1.97]}, "height_over_the_clean_face's_outermost_heavy_atom_ang": 1.2, "doubt": "Its energy was slow to settle, probably as electrons drifted into a level that the hole pulls down. So every functional's value may include some or all of that transfer, and a measured line may be split, or lie higher. ", "binding_energy_eV": {"r²SCAN": 535.66, "HSE06": 535.79, "PBEsol": 535.6}, "shifts": [{"from": "free Sb(NMe2)3's Sb bonded to 3 N", "eV": {"r²SCAN": 0.97, "HSE06": 0.99, "PBEsol": 0.93}, "initial-state_part_in_r²SCAN_eV": 1.41, "final-state_part_in_r²SCAN_eV": -0.44}], "in_r²SCAN": {"bader_charge_without_and_with_the_hole_e": [1.72, 2.03], "species'_gain_of_bader_electrons_with_the_hole": 0.2, "correction_for_the_hole's_images_already_included_eV": 2.21}}, {"line": "N 1s", "atom": "N2", "which_is": "N in C4H12N2Sb, bonded to 2 C and Sb", "atoms_like_it_with_itself": 2, "bond_lengths_ang": {"C": [1.45, 1.45], "Sb": [2.0]}, "height_over_the_clean_face's_outermost_heavy_atom_ang": 2.0, "doubt": "Its energy was slow to settle, probably as electrons drifted into a level that the hole pulls down. So every functional's value may include some or all of that transfer, and a measured line may be split, or lie higher. ", "binding_energy_eV": {"r²SCAN": 403.89, "HSE06": 403.91, "PBEsol": 404.06}, "shifts": [{"from": "free Sb(NMe2)3's N bonded to 2 C and Sb", "eV": {"r²SCAN": 0.58, "HSE06": 0.54, "PBEsol": 0.57}, "initial-state_part_in_r²SCAN_eV": 1.12, "final-state_part_in_r²SCAN_eV": -0.54}], "in_r²SCAN": {"bader_charge_without_and_with_the_hole_e": [-1.32, -1.2], "species'_gain_of_bader_electrons_with_the_hole": 0.12, "range_of_the_like_atoms'_initial-state_shifts_from_this_one_eV": [0.0, 0.21], "correction_for_the_hole's_images_already_included_eV": 2.25}}, {"line": "C 1s", "atom": "C3", "which_is": "C in C4H12N2Sb, bonded to 3 H and N", "atoms_like_it_with_itself": 4, "bond_lengths_ang": {"H": [1.09, 1.1, 1.1], "N": [1.45]}, "height_over_the_clean_face's_outermost_heavy_atom_ang": 1.7, "doubt": "Its energy was slow to settle, probably as electrons drifted into a level that the hole pulls down. So every functional's value may include some or all of that transfer, and a measured line may be split, or lie higher. ", "binding_energy_eV": {"r²SCAN": 291.07, "HSE06": 291.06, "PBEsol": 291.11}, "shifts": [{"from": "free Sb(NMe2)3's C bonded to 3 H and N", "eV": {"r²SCAN": 0.17, "HSE06": 0.14, "PBEsol": 0.19}, "initial-state_part_in_r²SCAN_eV": 0.73, "final-state_part_in_r²SCAN_eV": -0.56}], "in_r²SCAN": {"bader_charge_without_and_with_the_hole_e": [0.43, -0.73], "species'_gain_of_bader_electrons_with_the_hole": 0.07, "range_of_the_like_atoms'_initial-state_shifts_from_this_one_eV": [-0.05, 0.36], "correction_for_the_hole's_images_already_included_eV": 2.24}}, {"line": "O 1s", "atom": "O4", "which_is": "surface O bonded to Si, and to Sb of the species", "atoms_like_it_with_itself": 1, "bond_lengths_ang": {"Si": [1.61], "species Sb": [1.97]}, "height_over_the_clean_face's_outermost_heavy_atom_ang": -0.4, "doubt": "Its energy was slow to settle, probably as electrons drifted into a level that the hole pulls down. So every functional's value may include some or all of that transfer, and a measured line may be split, or lie higher. ", "binding_energy_eV": {"r²SCAN": 536.89, "HSE06": 536.85, "PBEsol": 536.95}, "shifts": [{"from": "the substrate's own line", "eV": {"r²SCAN": -1.08, "HSE06": -1.1, "PBEsol": -0.99}, "initial-state_part_in_r²SCAN_eV": -0.34, "final-state_part_in_r²SCAN_eV": -0.74}], "in_r²SCAN": {"bader_charge_without_and_with_the_hole_e": [-1.47, -0.85], "correction_for_the_hole's_images_already_included_eV": 2.1}}], "agreement_of_the_functionals": {"shifts_whose_sign_they_agree_on": 4, "shifts_whose_sign_they_disagree_on": 0, "their_mean_span": "0.06 eV, or 9% of the shifts' mean size"}, "clean_face's_top_atoms'_binding_energies_in_r²SCAN_eV": ["O bonded to H and Si, 0.3 Å deep: 538.52", "O bonded to 2 Si, 1.3 Å deep: 538.13", "O bonded to 2 Si, 1.9 Å deep: 538.04", "O bonded to 2 Si, 2.9 Å deep: 537.98"], "structure": {"about": "In Å, with z along the outward normal. The atoms with lines are numbered, and the rest of the species and the slab's nearest atoms follow.", "cell_ang": [[12.857, 0.0, 0.0], [-2.052, 12.692, 0.0], [0.0, 0.0, 23.0]], "atoms": ["Sb1 0.00 0.00 0.00", "N2 0.86 -1.60 0.84", "C3 2.20 -2.07 0.55", "O4 1.19 0.00 -1.57", "C 0.01 -2.61 1.45", "H 2.18 -2.99 -0.04", "H 2.76 -1.33 -0.01", "H 2.74 -2.29 1.48", "H -1.02 -2.24 1.55", "H 0.37 -2.87 2.45", "H -0.02 -3.53 0.85", "C 2.57 1.38 0.89", "N 1.14 1.60 0.68", "C 0.53 2.27 1.83", "H 3.02 0.93 0.00", "H 2.77 0.75 1.76", "H 3.06 2.35 1.05", "H -0.54 2.41 1.67", "H 0.99 3.25 1.97", "H 0.67 1.70 2.76", "Si 1.10 -0.74 -3.00", "H 1.02 2.71 -0.50", "O 4.90 0.11 -1.13", "H 4.85 -0.86 -1.16", "O 1.71 0.29 -4.10", "O 0.72 3.49 -1.09", "O 1.95 -2.11 -3.01", "O -0.42 -1.19 -3.36", "O 3.67 1.68 -2.90", "H -1.27 3.23 -1.26", "O 0.81 -4.48 -2.49", "O 5.07 -3.17 -1.49", "Si 2.49 1.71 -4.02", "Si 5.02 0.86 -2.57", "O -0.79 -6.18 -1.14", "O -1.73 1.02 -3.05", "Si 1.85 -3.66 -3.43", "O 1.48 2.89 -3.61", "O 3.33 -4.26 -3.19"]}, "run_times": ["the ground state of a slab in VASP, in PBEsol and then r²SCAN and then HSE06, with its answer to a field (130 atoms): 3,541 s on 16 vCPUs (AMD EPYC).", "a core hole of a slab in VASP, in PBEsol and then r²SCAN and then HSE06, 4 runs (130 atoms): 1,424 to 1,699 s each on 16 vCPUs (AMD EPYC, Intel Xeon)."]}